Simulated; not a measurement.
{"formula": "Na2Pb3Br8", "space_group": "C2/m", "property": "band gap", "method": {"name": "HSE06, without phonons or spin–orbit coupling, but for the values that name the coupling", "program": "dft", "known_error": "In our tests on ten halides of Tl or Pb, HSE06 without spin–orbit coupling missed the measured gap by 0.3 eV on average, either way."}, "notes": ["The change that spin–orbit coupling makes to the gap is from HSE06 made self-consistent with it.", "In our tests on five halides of Tl or Pb, HSE06's gap with the coupling was 0.4 to 1.0 eV narrower than the measured one.", "Coordinates of k are in the reciprocal axes of the conventional cell."], "caution": "The crystal's structure or ground state is in some doubt; see the notes after the results.", "structure": {"cell": {"a": 13.55, "b": 8.687, "c": 7.422, "beta": 91.28}, "sites": [["Na", "4i", 0.2793, 0, 0.989], ["Pb", "2a", 0, 0, 0], ["Pb", "4h", 0, 0.2531, 0.5], ["Br", "4i", 0.1347, 0, 0.3278], ["Br", "4i", 0.3784, 0, 0.6498], ["Br", "8j", 0.1342, 0.2347, 0.8334]], "relaxed_in": "r²SCAN+rVV10", "starting_structure": "a calculated one from the Alexandria database"}, "values": {"band_gap_eV": 3.81, "gap_type": "direct", "valence_top_at": "zone-boundary point k = (1, 0, 0)", "conduction_bottom_at": "zone-boundary point k = (1, 0, 0)", "least_direct_gap_eV": 3.81, "band_gap_with_spin_orbit_eV": 3.25, "least_direct_gap_with_spin_orbit_eV": 3.25}, "ground_state": {"method": "r²SCAN+rVV10", "program": "dft", "energy_above_hull_meV_per_atom": 49, "band_gap_eV": 3.36, "band_gap_with_spin_orbit_eV": 2.8, "magnetic_order": "none"}, "notes_on_the_results": {"notes": ["The remaining notes are on the crystal's structure and ground state.", "The crystal's relaxation moved far from the starting structure."]}, "run_times": {"this_property": ["HSE06 single point with band energies (13 atoms, 18 k-points, bands at 4 k-points): 12 s on 16 vCPUs (AMD EPYC).", "HSE06 single point (13 atoms, 8 k-points): 7 s on 16 vCPUs (AMD EPYC).", "HSE06+SOC single point (13 atoms, 8 k-points): 59 s on 16 vCPUs (Intel Xeon).", "Together these used 21 vCPU-minutes."]}}